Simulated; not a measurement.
{"formula": "CaAl2SiO6", "space_group": "Cc", "property": "Seebeck coefficient against doping and temperature", "of": {"carriers": "holes"}, "method": {"name": "Boltzmann equation at a constant relaxation time, on HSE06's bands with spin–orbit coupling, as our own script fitted them to its levels and r²SCAN's", "program": "The DFT code and BoltzTraP2 26.3.1", "known_error": "In our only tests with gaps over 1 eV in r²SCAN, on three oxides and TiCoSb, whose gaps reach 2.2 eV, it fell short of all 14 measured coefficients, typically by a third."}, "notes": ["BoltzTraP2 interpolated the bands from 148 k-points that symmetry leaves distinct, and misses further points near the edges by about 1 meV.", "Each mass is that of one parabolic band with as many holes and the same conductivity or Seebeck coefficient.", "The values without an axis are for grains of all orientations side by side. In so low a symmetry the axes are the conductivity's principal ones, which are found anew at each doping and temperature.", "While one sign of carrier conducts, the coefficient depends on how the relaxation time changes with energy, and not on its length. The second set of values has scattering in proportion to the density of states, which in doped crystals missed measurements by more, nearly always falling short, and sometimes had the wrong sign.", "Doping only moves the Fermi level in the static crystal's bands, which is crude at 10²¹ per cm³. Phonon drag and polarons are left out, and whether the crystal can be so doped or so heated isn't calculated.", "The remaining notes are on the crystal's structure and ground state.", "The gap in r²SCAN is typically 20 to 30% too narrow, by our tests."], "caution": "Some of these results are doubtful; see the notes after them.", "values": {"net_doping_per_cm3": [1e+18, 1e+19, 1e+20, 1e+21], "seebeck_coefficient_microvolt_per_K": {"300 K": [794, 595, 398, 203], "600 K": [849, 651, 452, 254], "900 K": [874, 676, 477, 278]}, "seebeck_coefficient_with_scattering_by_density_of_states_microvolt_per_K": {"300 K": [754, 556, 359, 175], "600 K": [843, 644, 446, 252], "900 K": [883, 685, 487, 290]}, "seebeck_coefficient_by_axis_microvolt_per_K": {"best conducting": {"300 K": [789, 591, 392, 197], "600 K": [838, 640, 442, 243], "900 K": [868, 670, 471, 272]}, "second": {"300 K": [803, 605, 408, 219], "600 K": [869, 670, 472, 274], "900 K": [883, 684, 486, 286]}, "third": {"300 K": [797, 598, 400, 205], "600 K": [852, 654, 455, 257], "900 K": [876, 678, 480, 280]}}, "conductivity_over_relaxation_time_1e18_per_ohm_m_s": {"300 K": [0.0024, 0.024, 0.24, 2.3], "600 K": [0.0018, 0.018, 0.18, 1.7], "900 K": [0.0014, 0.014, 0.14, 1.4]}, "conductivity_over_relaxation_time_by_axis_1e18_per_ohm_m_s": {"best conducting": {"300 K": [0.0043, 0.043, 0.43, 4.0], "600 K": [0.003, 0.03, 0.29, 2.8], "900 K": [0.0023, 0.023, 0.23, 2.2]}, "second": {"300 K": [0.0017, 0.017, 0.17, 1.6], "600 K": [0.0015, 0.015, 0.15, 1.4], "900 K": [0.0013, 0.013, 0.13, 1.2]}, "third": {"300 K": [0.0012, 0.012, 0.12, 1.2], "600 K": [0.00093, 0.0093, 0.093, 0.9], "900 K": [0.00076, 0.0076, 0.076, 0.74]}}, "fermi_level_below_the_valence_band_top_eV": {"300 K": [-0.18, -0.12, -0.06, 0.0], "600 K": [-0.42, -0.3, -0.18, -0.05], "900 K": [-0.66, -0.48, -0.31, -0.12]}, "conductivity_mass_in_electron_masses": {"300 K": [12, 12, 12, 12], "600 K": [16, 16, 16, 16], "900 K": [19, 19, 20, 20]}, "seebeck_mass_in_electron_masses": {"300 K": [10, 10, 10, 9.9], "600 K": [7.8, 7.9, 7.8, 7.5], "900 K": [6.3, 6.3, 6.3, 6.1]}, "highest_power_factor_over_relaxation_time_1e10_W_per_m_K2_s": {"300 K": 9.3, "600 K": 11, "900 K": 11}, "doping_at_that_power_factor_per_cm3": {"300 K": 1e+21, "600 K": 1e+21, "900 K": 1e+21}, "seebeck_coefficient_at_that_power_factor_microvolt_per_K": {"300 K": 203, "600 K": 254, "900 K": 278}, "gap_of_these_bands_eV": 6.64}, "structure": {"cell": {"a": 9.631, "b": 8.631, "c": 5.268, "beta": 105.91}, "sites": [["Ca", "4a", 0, 0.1866, 0], ["Al", "4a", 0.0081, 0.4107, 0.5208], ["Al", "4a", 0.2972, 0.402, 0.9695], ["Si", "4a", 0.2223, 0.0963, 0.5418], ["O", "4a", 0.1065, 0.4266, 0.8833], ["O", "4a", 0.1402, 0.2576, 0.4626], ["O", "4a", 0.1626, 0.0111, 0.7714], ["O", "4a", 0.3737, 0.4742, 0.7329], ["O", "4a", 0.3719, 0.2226, 0.0802], ["O", "4a", 0.3973, 0.0898, 0.634]], "relaxed_in": "r²SCAN", "starting_structure": "a calculated one from the Materials Project"}, "ground_state": {"method": "r²SCAN", "program": "dft", "energy_above_hull_meV_per_atom": 56, "magnetic_order": "none"}, "notes_on_the_results": {"notes": ["The holes are so heavy that they may hop rather than move in bands, which the calculation assumes.", "The bands are r²SCAN's, corrected by a fit to HSE06's own levels at 40 k-points. Near the edges the fit misses a point that is left out of it by about 1 meV, on average.", "The bands have a gap of 6.64 eV, against a gap of 5.61 eV in r²SCAN with spin–orbit coupling.", "Within 0.3 eV of their top, the valence bands have maxima at the zone-boundary point k = (1, 0, 0) (one valley), at a point near k = (0, 0.63, 0) (2 valleys, 0.06 eV lower) and at a point near k = (0, 0.43, 0.5) (2 valleys, 0.14 eV lower). Here k is in the reciprocal axes of the conventional cell. Valleys with a barrier of under 15 meV between them count as one.", "The highest power factor is sought among the dopings of 10¹⁷ to 10²¹ per cm³ that give the coefficient the carriers' own sign, and leave the Fermi level within 0.5 eV of the gap. At 300, 600 and 900 K it is still rising at one of those limits.", "The remaining notes are on the crystal's structure and ground state.", "Another structure of this formula, one from the Materials Project in space group C2, lies 36 meV per atom below the crystal."]}, "run_times": {"this_property": ["r²SCAN+SOC single point with band energies, 4 runs (20 atoms, 45 k-points): from 14 s (bands at 8 k-points) to 44 s (bands at 86 k-points) on 16 vCPUs (AMD EPYC), summing to 2.0 min.", "Gaussian-process model of a hybrid's correction to the bands, 3 runs: 1 to 2 s each on 4 vCPUs (Intel Xeon), summing to 5 s.", "HSE06+SOC single point with band energies, 2 runs (20 atoms, 18 k-points, light settings): 2.1 min (bands at 14 k-points) and 2.3 min (bands at 18 k-points) on 16 vCPUs (AMD EPYC).", "BoltzTraP2, band interpolation and Boltzmann transport (20 atoms, 20 bands, 148 irreducible k-points): 8 s on 4 vCPUs (Intel Xeon).", "BoltzTraP2, band interpolation and search for valleys (20 atoms, 20 bands, 148 irreducible k-points): 3 s on 4 vCPUs (Intel Xeon).", "Together these used 1.7 vCPU-hours."]}}